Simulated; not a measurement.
{"formula": "Ca2SiS4", "space_group": "Ama2", "property": "lattice thermal conductivity", "of": {"temperature_K": 300}, "method": {"name": "harmonic phonons by finite displacements in r²SCAN", "program": "Our DFT code for the forces and phonopy 4.13 for the interpolation, with our own scripts for the force constants and sums", "known_error": "In our tests of r²SCAN, 11 of 136 crystals with a measured structure had an imaginary mode, and in 7 crystals whose lowest mode was at 20i to 73i cm⁻¹, VASP's lay within 9 cm⁻¹ of it."}, "notes": ["Wavevectors q are in the reciprocal axes of the conventional cell. After ≡ comes the shortest equivalent one.", "The remaining notes are on the crystal's structure and ground state.", "The gap in r²SCAN is typically 20 to 30% too narrow, by our tests."], "caution": "Some of these results are doubtful; see the notes after them.", "structure": {"cell": {"a": 9.447, "b": 9.845, "c": 6.836}, "sites": [["Ca", "4a", 0, 0, 0], ["Ca", "4b", 0.25, 0.1885, 0.4451], ["Si", "4b", 0.25, 0.2695, 0.9593], ["S", "4b", 0.25, 0.0787, 0.8093], ["S", "4b", 0.25, 0.4268, 0.7433], ["S", "8c", 0.0671, 0.2739, 0.1395]], "relaxed_in": "r²SCAN", "starting_structure": "a calculated one from the Open Quantum Materials Database"}, "values": {"conductivity_W_per_m_K": null}, "ground_state": {"method": "r²SCAN", "program": "our DFT code", "energy_above_hull_meV_per_atom": 38, "magnetic_order": "none"}, "notes_on_the_results": {"notes": ["No conductivity was calculated, since the Boltzmann equation needs every phonon to be real.", "There are imaginary modes at 1 of the 6 wavevectors that were calculated. The lowest calculated mode is 36i cm⁻¹ at the zone-boundary point q = (0, 0, 1) ≡ (0, 1, 0). It has 68% of its kinetic energy on Ca and 32% on S. Ca moves furthest. So the crystal would distort at 0 K, unless zero-point motion prevents it. Heat can make such a structure stable, which harmonic phonons can't show.", "The remaining notes are on the crystal's structure and ground state.", "The crystal lies 38 meV per atom above another structure of this formula, one from the Materials Project in space group Pnma."]}, "run_times": {"this_property": ["Our DFT code, r²SCAN single point, 108 runs: from 7 s (14 atoms, 32 k-points) to 26 s (28 atoms, 16 k-points) on 4 vCPUs (AMD EPYC), summing to 32 min.", "Our DFT code, r²SCAN DFPT permittivity and Born charges with their ground state (14 atoms, 32 k-points, further k-points of its own for the field's response): 14 s on 16 vCPUs (Intel Xeon).", "phonopy, phonon spectrum and thermal properties from given force constants (14 atoms): 3 s on 4 vCPUs (AMD EPYC).", "phonopy, phonon density of states from given force constants (14 atoms): 2 s on 4 vCPUs (AMD EPYC).", "Together these used 2.2 vCPU-hours."]}}